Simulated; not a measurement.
{"formula": "MoS2", "space_group": "R3m", "property": "a dopant's or impurity's charge states, levels and formation energy", "of": {"defect": "H on S's site", "site": ["S", "3a", 0, 0, 0.2497]}, "series": ["Guests on S's site in MoS2 (R3m)", "H on S's site in different crystals"], "results": {"r²SCAN+rVV10": {"method": {"name": "r²SCAN+rVV10 supercell at one k-point, searched from several starting structures in PBEsol, corrected for its size, and set against HSE06's band edges, with the energies of the states that are stable or nearly so from a larger supercell of 96 atoms at four k-points", "program": "VASP 6.6.1 for the supercells and the alignment of the band edges, and our DFT code for the host's permittivities, gap in HSE06 and competing phases, with our own scripts for the search, the relaxations and the size correction", "known_error": "As it's run here, 16 levels of single donors were 0.12 eV from measured ones on average, or 39% of their mean depth. It gave no value for 4 more, which may be the harder ones. The tests of the method as it's run here weren't blind: the calculation, and our rules for which values count, were refined after results on those cases had been seen, though nothing was fitted to them. With earlier builds and no larger supercell, a blind test missed our pass mark on 20 donors, whose depths were 0.15 eV from measured ones on average (75% of the mean depth). Formation energies were checked only for 8 interstitial 3d metals in Si, and were 0.43 eV (16%) from measured ones on average, and mostly too low.", "formation_energies": "They are VASP's, all raised by 0.03 eV, which is our DFT code's difference from it on single points at a charge of 0, each with its own elements. That is because VASP's PAW files here are lighter."}, "values": {"host_band_gap_in_HSE06_eV": 1.43, "stable_charges": [1, 0, -1], "transition_levels": [{"charges": "+1/0", "above_valence_band_eV": 0.31, "below_conduction_band_eV": 1.11}, {"charges": "0/-1", "above_valence_band_eV": 0.76, "below_conduction_band_eV": 0.67}], "formation_energy_with_fermi_level_at_valence_band_top_eV": {"+1": 1.61, "0": 1.93, "-1": 2.69, "-2": 4.26, "-3": 6.31}, "formation_energy_with_fermi_level_in_mid_gap_eV": 1.93, "growth_for_these_energies": {"favours_the_defect": "most", "chemical_potentials_from_elements_at_0_K_eV": {"H": -0.71, "S": -1.49}, "in_equilibrium_with": ["H₂ gas at 1000 K and 1 bar", "elemental Mo"]}, "unpaired_electrons": {"+1": 0, "0": 1, "-1": 2}, "capture_of_a_carrier": {"check_of_the_relaxation_energy": {"method": "r²SCAN+rVV10 in VASP, on its own structures, corrected for each cell's size", "in_the_first_supercell_at_one_k_point_eV": 0.07, "in_96_atoms_with_four_k_points_eV": 0.07}, "charge_before": -1, "captures": "hole", "zero_phonon_line_eV": 0.76, "relaxation_energy_eV": 0.07, "mean_phonon_energy_meV": null, "huang_rhys_factor": null, "classical_barrier_to_nonradiative_capture_eV": null, "emission_peak_if_radiative_eV": 0.7, "emission_width_at_300_K_eV": 0.14}}, "bader_charges": {"method": "Bader's partition of r²SCAN+rVV10's density in our DFT code, on VASP's structures and spins, in units of e. They are usually much smaller than formal charges.", "by_the_cell's_charge": {"+1": {"guest": -0.42, "atom_that_it_replaces": -0.66, "nearest_neighbours": [{"element": "Mo", "count": 3, "mean_charge": 1.3, "in_the_perfect_crystal": 1.33}]}, "0": {"guest": -0.41, "atom_that_it_replaces": -0.66, "nearest_neighbours": [{"element": "Mo", "count": 3, "mean_charge": 1.27, "in_the_perfect_crystal": 1.33}]}, "−1": {"guest": -0.4, "atom_that_it_replaces": -0.66, "nearest_neighbours": [{"element": "Mo", "count": 3, "mean_charge": 1.23, "in_the_perfect_crystal": 1.33}]}}}, "second_code": {"method": "Our DFT code repeated the stable states in r²SCAN+rVV10 as single points on VASP's structures and spins, with its own PAW files and its own energies of the elements. It then searched each for a lower electronic state, with the spin free and the atoms held. The structures, the band edges, any change in a larger supercell and any hydrogen-like estimate are taken from the first calculation, so those aren't checked.", "levels_above_valence_band": {"(+1/0)": {"VASP_eV": 0.31, "dft_eV": 0.31, "difference_as_percent_of_the_gap": -0.1}, "(0/−1)": {"VASP_eV": 0.76, "dft_eV": 0.74, "difference_as_percent_of_the_gap": -1.3}}, "formation_energy_from_the_elements_in_mid_gap": {"VASP_eV": 2.68, "dft_eV": 2.71, "difference_as_percent": 1.0}, "search_by_charge": {"+1": "It found no state more than 0.05 eV lower.", "0": "It found no state more than 0.05 eV lower.", "−1": "It found no state more than 0.05 eV lower."}}, "g0w0": {"method": "Our DFT code ran G₀W₀ from r²SCAN, without spin–orbit coupling, on the host's own cell, with a k-mesh of 9×9×4, and on the defect's closed shells, with the supercell's 48 sites and one k-point. A closed shell's quasiparticle gives the level with the atoms held, and our own code corrects that for the cell's size, taking its charge as a point. It also adds the change that treating the layers as dielectric slabs makes to r²SCAN+rVV10's level in that cell. VASP's energy of the relaxation that follows is added where an electron leaves, and subtracted where one arrives. A level that takes several electrons at once is the mean of its steps. These levels weren't converged in the cell's size or checked against measurements, and a d or f level can depend strongly on the functional from which G₀W₀ starts.", "host's_gap_eV": 1.37, "levels": {"(+1/0)": {"r²SCAN+rVV10's_level_as_percent_of_HSE06's_gap": 22, "G₀W₀'s_level_above_its_valence_band_eV": 0.27, "as_percent_of_its_gap": 19, "steps": [{"from_charge": 1, "to_charge": 0, "G₀W₀'s_level_with_the_atoms_held_eV": 0.34, "r²SCAN+rVV10's_relaxation_energy_eV": 0.07, "change_in_a_larger_supercell_eV": -0.01}]}}}}, "HSE06": {"method": {"name": "HSE06 supercell at one k-point, with the atoms relaxed from where r²SCAN+rVV10 left them after a search in PBEsol, and corrected for its size, with r²SCAN+rVV10's changes of energy in a larger supercell of 96 atoms at four k-points", "program": "Our DFT code, after the semilocal runs in VASP 6.6.1, with our own scripts for the search, the relaxations and the size correction", "known_error": "As it's run here, 19 levels of single donors were 0.10 eV from measured ones on average, or 32% of their mean depth. It gave no value for 1 more, which may be the harder ones. The tests of the method as it's run here weren't blind: the calculation, and our rules for which values count, were refined after results on those cases had been seen, though nothing was fitted to them. With an earlier build of VASP, no larger supercell and the atoms held, a blind test missed our pass mark on 20 donors, whose depths were 0.13 eV from measured ones on average (59% of the mean depth)."}, "values": {"host_band_gap_eV": 1.3, "stable_charges": [1, 0, -1], "transition_levels": [{"charges": "+1/0", "above_valence_band_eV": 0.15, "below_conduction_band_eV": 1.15}, {"charges": "0/-1", "above_valence_band_eV": 0.54, "below_conduction_band_eV": 0.75}]}}, "DD-RSH-CAM": {"method": {"name": "DD-RSH-CAM supercell at one k-point, with the atoms relaxed from where r²SCAN+rVV10 left them after a search in PBEsol, and corrected for its size, with r²SCAN+rVV10's changes of energy in a larger supercell of 96 atoms at four k-points", "program": "Our DFT code, after the semilocal runs in VASP 6.6.1, with our own scripts for the search, the relaxations and the size correction", "known_error": "As it's run here, 20 levels of single donors were 0.15 eV from measured ones on average, or 50% of their mean depth, and mostly too deep. The tests of the method as it's run here weren't blind: the calculation, and our rules for which values count, were refined after results on those cases had been seen, though nothing was fitted to them. With an earlier build of VASP, no larger supercell and the atoms held, a blind test missed our pass mark on 17 donors, whose depths were 0.19 eV from measured ones on average (79% of the mean depth)."}, "values": {"host_band_gap_eV": 1.32, "stable_charges": [1, 0, -1], "transition_levels": [{"charges": "+1/0", "above_valence_band_eV": 0.15, "below_conduction_band_eV": 1.17}, {"charges": "0/-1", "above_valence_band_eV": 0.54, "below_conduction_band_eV": 0.79}]}}}, "formation_energy_from_the_elements_in_mid_gap": {"about": "The guest comes from its element at 0 K, and any atom that it replaces returns to its own, so no compound limits their chemical potentials. The Fermi level is in the middle of HSE06's gap, and each method has its own lowest charge there. The elements have r²SCAN's structures and magnetic orders in each method, but for weak moments and moves worth under 0.05 eV, and any change that r²SCAN found in a larger supercell is added in each. Unless it's noted otherwise, the r²SCAN and rev-vdW-DF2 values are VASP's, shifted by our DFT code's difference from it on single points in r²SCAN. The HSE06 value comes from the same code and supercells as its levels, with no dispersion forces. The rev-vdW-DF2 value comes from single points in VASP on r²SCAN's structures and spins, at each charge within 0.5 eV of the lowest in r²SCAN. HSE06's and rev-vdW-DF2's formation energies haven't been checked against measurements. The charge in mid-gap is 0 in r²SCAN+rVV10, −1 in HSE06, 0 in rev-vdW-DF2.", "r²SCAN+rVV10": {"program": "VASP, shifted towards our DFT code", "charge": 0, "energy_eV": 2.71}, "HSE06": {"program": "our DFT code", "charge": -1, "energy_eV": 2.49, "by_charge_with_fermi_level_at_valence_band_top_eV": {"+1": 2.45, "0": 2.59, "−1": 3.14}}, "rev-vdW-DF2": {"program": "VASP, shifted towards our DFT code", "charge": 0, "energy_eV": 2.77}, "agreement": {"on_the_sign": "they agree", "spread_eV": 0.28, "spread_as_percent_of_the_mean_size": 11}}, "explaining_quantities": {"about": "These are for the first supercell, and the charges that came out stable, except those whose energy is only an estimate. Each functional relaxes from the last one's structure, and stops once it's predicted to gain under 8 meV more (16 in r²SCAN, after its first step), so distances may be a few hundredths of an Å off its own minimum, or still the last one's. One k-point can split bonds that should be equal, by as much as 6% for a soft centre in a narrow gap, and so a splitting of that size doesn't show a real distortion. A guest's move off its site may be false too. Orbitals are Kohn–Sham ones at the supercell's one k-point, which misses the band edges, and count from that functional's own valence-band top with no correction for the cell's charge, so they aren't transition levels. The nearest atoms needn't all be bonded.", "host_band_edges_on_r²SCAN+rVV10's_structure_with_the_mean_potentials_aligned": {"r²SCAN+rVV10": {"valence_band_top_eV": 0.0, "conduction_band_bottom_eV": 1.03}, "HSE06": {"valence_band_top_eV": -0.29, "conduction_band_bottom_eV": 1.14}}, "host_static_permittivity_in_r²SCAN_principal_values": [5.9, 14.9, 14.9], "r²SCAN+rVV10": {"moments_and_shares": "within VASP's atomic spheres", "nearest_atoms_of_the_replaced_atom_Å": {"Mo": [2.4, 2.4, 2.4]}, "by_charge": {"+1": {"no_atom_moved_in_this_functional": true, "nearest_atoms_Å": {"Mo": [2.04, 2.05, 2.05]}, "guest_off_its_site_Å": 0.61, "largest_move_of_a_host_atom_Å": 0.06, "the_cell's_moment_μB": 0, "highest_filled_orbital": {"eV": -0.58, "percent_on_the_guest": 0}, "lowest_empty_orbital": {"eV": 0.31, "percent_on_the_guest": 0}}, "0": {"no_atom_moved_in_this_functional": true, "nearest_atoms_Å": {"Mo": [2.04, 2.04, 2.06], "S": [2.53]}, "guest_off_its_site_Å": 0.65, "largest_move_of_a_host_atom_Å": 0.09, "the_cell's_moment_μB": 1, "moment_on_the_guest_μB": -0.01, "highest_filled_orbital": {"eV": 0.06, "percent_on_the_guest": 0}, "lowest_empty_orbital": {"eV": 0.45, "percent_on_the_guest": 0}}, "-1": {"no_atom_moved_in_this_functional": true, "nearest_atoms_Å": {"Mo": [2.03, 2.05, 2.06], "S": [2.51]}, "guest_off_its_site_Å": 0.69, "largest_move_of_a_host_atom_Å": 0.09, "the_cell's_moment_μB": 2, "moment_on_the_guest_μB": -0.02, "highest_filled_orbital": {"eV": 0.19, "percent_on_the_guest": 0}, "lowest_empty_orbital": {"eV": 1.0, "percent_on_the_guest": 0}}}}, "HSE06": {"moments_and_shares": "Hirshfeld's and Voronoi's, in our DFT code", "nearest_atoms_of_the_replaced_atom_Å": {"Mo": [2.39, 2.39, 2.39]}, "by_charge": {"+1": {"nearest_atoms_Å": {"Mo": [2.06, 2.07, 2.07]}, "guest_off_its_site_Å": 0.54, "largest_move_of_a_host_atom_Å": 0.06, "the_cell's_moment_μB": 0, "highest_filled_orbital": {"eV": -0.64, "percent_on_the_guest": 0}, "lowest_empty_orbital": {"eV": 0.75, "percent_on_the_guest": 8}}, "0": {"nearest_atoms_Å": {"Mo": [2.03, 2.04, 2.09]}, "guest_off_its_site_Å": 0.6, "largest_move_of_a_host_atom_Å": 0.08, "the_cell's_moment_μB": 1, "moment_on_the_guest_μB": 0.01, "highest_filled_orbital": {"eV": -0.11, "percent_on_the_guest": 7}, "lowest_empty_orbital": {"eV": 0.87, "percent_on_the_guest": 8}}, "-1": {"no_atom_moved_in_this_functional": true, "nearest_atoms_Å": {"Mo": [2.02, 2.04, 2.05], "S": [2.47]}, "guest_off_its_site_Å": 0.69, "largest_move_of_a_host_atom_Å": 0.09, "the_cell's_moment_μB": 2, "moment_on_the_guest_μB": 0.02, "highest_filled_orbital": {"eV": -0.04, "percent_on_the_guest": 8}, "lowest_empty_orbital": {"eV": 1.46, "percent_on_the_guest": 6}}}}, "DD-RSH-CAM": {"moments_and_shares": "Hirshfeld's and Voronoi's, in our DFT code", "nearest_atoms_of_the_replaced_atom_Å": {"Mo": [2.39, 2.39, 2.39]}, "by_charge": {"+1": {"nearest_atoms_Å": {"Mo": [2.05, 2.07, 2.07]}, "guest_off_its_site_Å": 0.55, "largest_move_of_a_host_atom_Å": 0.06, "the_cell's_moment_μB": 0, "highest_filled_orbital": {"eV": -0.62, "percent_on_the_guest": 1}, "lowest_empty_orbital": {"eV": 0.77, "percent_on_the_guest": 8}}, "0": {"nearest_atoms_Å": {"Mo": [2.03, 2.03, 2.09]}, "guest_off_its_site_Å": 0.61, "largest_move_of_a_host_atom_Å": 0.09, "the_cell's_moment_μB": 1, "moment_on_the_guest_μB": 0.01, "highest_filled_orbital": {"eV": -0.12, "percent_on_the_guest": 7}, "lowest_empty_orbital": {"eV": 0.87, "percent_on_the_guest": 8}}, "-1": {"no_atom_moved_in_this_functional": true, "nearest_atoms_Å": {"Mo": [2.02, 2.04, 2.05], "S": [2.47]}, "guest_off_its_site_Å": 0.69, "largest_move_of_a_host_atom_Å": 0.09, "the_cell's_moment_μB": 2, "moment_on_the_guest_μB": 0.02, "highest_filled_orbital": {"eV": -0.06, "percent_on_the_guest": 8}, "lowest_empty_orbital": {"eV": 1.48, "percent_on_the_guest": 6}}}}}, "structure": {"host": {"relaxed_in": "r²SCAN+rVV10", "relaxed_by": "our DFT code", "cell": {"a": 3.175, "c": 18.585}, "sites": [["Mo", "3a", 0, 0, 0], ["S", "3a", 0, 0, 0.2497], ["S", "3a", 0, 0, 0.417]], "starting_structure": "a measured one from the Crystallography Open Database"}, "defect_in_r²SCAN+rVV10": {"supercell_vectors_Å": [[6.351, -3.667, -6.195], [0.0, 7.333, -6.195], [6.351, 3.667, 6.195]], "the_16_nearest_atoms_from_the_guest_by_charge_Å": {"+1": [["Mo", 0.0, -1.79, 0.99], ["Mo", 1.55, 0.92, 0.97], ["Mo", -1.55, 0.92, 0.97], ["S", 0.0, 0.02, 2.56], ["S", -1.56, -2.68, -0.59], ["S", 1.56, -2.68, -0.59], ["S", -3.12, 0.02, -0.6], ["S", 3.12, 0.02, -0.6], ["S", -1.56, 2.71, -0.6], ["S", 1.56, 2.71, -0.6], ["Mo", -3.14, -1.79, 0.96], ["Mo", 3.15, -1.79, 0.97], ["Mo", 0.0, 3.64, 0.96], ["S", -1.57, -2.74, 2.52], ["S", 1.57, -2.74, 2.52], ["S", -3.16, 0.05, 2.52]], "0": [["Mo", -1.52, 0.97, 0.94], ["Mo", -0.01, -1.79, 0.99], ["Mo", 1.53, 0.99, 0.95], ["S", 0.0, 0.05, 2.53], ["S", 1.54, -2.65, -0.62], ["S", -1.56, -2.66, -0.63], ["S", 3.1, 0.06, -0.62], ["S", -3.1, 0.05, -0.63], ["S", -1.54, 2.76, -0.65], ["S", 1.55, 2.77, -0.65], ["Mo", 3.15, -1.78, 0.92], ["Mo", -3.15, -1.78, 0.92], ["Mo", 0.0, 3.69, 0.92], ["S", -3.16, 0.07, 2.47], ["S", 3.16, 0.07, 2.47], ["S", 1.59, -2.72, 2.49]], "-1": [["Mo", -1.55, 0.9, 0.95], ["Mo", 0.02, -1.82, 0.94], ["Mo", 1.6, 0.9, 0.94], ["S", 0.02, -0.01, 2.51], ["S", -3.09, -0.01, -0.66], ["S", -1.53, 2.68, -0.67], ["S", -1.53, -2.7, -0.67], ["S", 1.58, 2.68, -0.67], ["S", 1.57, -2.7, -0.67], ["S", 3.13, 0.0, -0.66], ["Mo", -3.14, -1.84, 0.88], ["Mo", 0.02, 3.65, 0.88], ["Mo", 3.19, -1.84, 0.88], ["S", -3.17, -0.01, 2.45], ["S", -1.57, 2.76, 2.44], ["S", -1.57, -2.77, 2.44]]}}}, "notes": {"on all the methods": ["Charges from +1 to −3 were calculated, in a supercell of 48 atoms whose images lie 9.6 Å apart. There, at one mean-value k-point, away from Γ, VASP relaxed 52 defect structures with PBEsol, and then, with r²SCAN+rVV10, the best at each charge that the defect held. A relaxation stops, often at its first step in the second functional, once it is predicted to gain under 4 meV more in the first or 8 meV in the second (16 after its first step), and that gain is counted. One that runs out of steps may have up to 50 meV left. The size correction (after Kumagai and Oba) uses a static permittivity of 5.9 to 14.9 by axis. That correction takes the crystal as uniform, and served for the search's comparisons of sites, structures and spins in PBEsol and r²SCAN+rVV10, and for relaxation energies. For the formation energies and levels it was then replaced, in each functional and supercell, by a like correction for a Gaussian charge in a stack of dielectric slabs, one for each layer, with 0.7 Å of vacuum between them and the same overall permittivities. That includes a dipole across the nearest gap between layers, whose size was matched to the far atoms' potentials. None of the tests against measurements used the slabs. Of the structures in PBEsol, 16 began from random distortions on the reported site, at charges of +1, 0, −1 and −2. Where PBEsol left other forms near the best there, the lowest few were relaxed in r²SCAN+rVV10 too. That stage found no clearly lower state that is counted. Each of two sites of S had its own search through the charges. The numbers here are for the site S1, on which the defect costs least in r²SCAN+rVV10, to within 0.05 eV, at a charge of 0.", "Each layer's mean position in its plane was held, since in a supercell one defect can make whole layers slide, as it couldn't in a large crystal.", "The levels on the other site are only for information, and are from r²SCAN+rVV10's energies in the first supercell, counted from HSE06's valence-band top. On S2 it costs 0.01 eV more in mid-gap, and has (+1/0) at 0.32 eV; (0/−1) at 0.74 eV.", "Only the nearest neighbours are listed, so longer bonds may be left out.", "An element's sites are numbered in the order in which the structure lists them.", "Every value leaves out spin–orbit coupling, which in r²SCAN+rVV10 narrows the host's gap by 0.03 eV (3%).", "The host was relaxed with its symmetry kept. On a coarser k-mesh that both codes took, VASP's gap with the supercell's PAW files differs from our DFT code's in HSE06 by +0.014 eV (+1.0%), and in DD-RSH-CAM by +0.005 eV (+0.4%).", "DD-RSH-CAM's share of exact exchange comes from the electronic permittivity in r²SCAN, and wasn't made self-consistent. Fitted to the screening in the random-phase approximation on r²SCAN's bands, its inverse range is 1.39 Å⁻¹.", "The search can still miss a lower structure. In 91 settled defects of a random sample, twelve further random starting structures at each charge that they held lowered the least energy at some Fermi level by over 0.1 eV in 11, in r²SCAN's first supercell. The median of those falls was 0.4 eV (17% of the gap), and the largest 1.9 eV. Counting unstable charges too, 27 of 424 states fell by over 0.1 eV. This record's values include no such further random structures.", "To scale any error here, 0.1 eV is 7% of this crystal's gap in HSE06. The tests and other runs of ours that the methods' notes cite mostly used earlier builds of the programs."], "on r²SCAN+rVV10": ["Aligned by the mean electrostatic potential, HSE06's valence-band top lies 0.29 eV below r²SCAN+rVV10's, and its conduction-band bottom 0.11 eV above r²SCAN+rVV10's, whose gap is 1.03 eV with the supercell's settings. Unless it is said below, a deep level stays put while those edges move, so its depth changes by that edge's shift.", "With r²SCAN+rVV10, VASP also relaxed the states that are stable or nearly so in a larger supercell, of 96 atoms whose images lie 12.7 Å apart, and corrected them likewise. That changed their energies by +0.04 eV at +1, +0.02 eV at 0, +0.04 eV at −1 and −0.01 eV at −2. In that cell they and the perfect crystal were last relaxed with four k-points in place of one, which by itself changed their energies by up to 0.06 eV. The results include those changes, while the structures and the relaxation that follows a capture are the first cell's. Any other charge takes the change of the nearest one that was repeated. Counting from the valence-band top, the first cell alone gave (+1/0) at 0.32 eV; (0/−1) at 0.75 eV.", "At a charge of +1, it has 3 Mo at 2.05 Å, where S had 3 Mo at 2.40 Å, and lies 0.6 Å off the site. At a charge of 0, with one unpaired electron and 71% of the atoms' spin on two Mo, it has 3 Mo at 2.05 Å, where S had 3 Mo at 2.40 Å, and lies 0.7 Å off the site. At a charge of −1, with two unpaired electrons and 82% of the atoms' spin on three Mo, it has 3 Mo at 2.03 to 2.06 Å, where S had 3 Mo at 2.40 Å, and lies 0.7 Å off the site.", "At a charge of −1 the defect can capture a hole from the valence-band top, which frees 0.76 eV. The atoms then move, by 1.2 amu^½ Å in mass-weighted distance, and give 0.07 eV to phonons, so the emission peaks at 0.70 eV. They relax too little within the cell for the phonons' energy to be told from noise, but by a classical estimate the band is 0.14 eV wide at half its height at 300 K. As it came, that energy is 37 meV, for a Huang–Rhys factor of 1.8, which is only for information. The two states' parabolas cross 1.8 eV up, which is the classical barrier to capture without light. Any error in HSE06's gap passes into these energies. With so little relaxation the barrier can't be told from noise either. In our tests of an earlier version of this method in GaN, emission peaks were 0.15 to 0.9 eV too low, or 4 to 26% of its gap.", "H₂ is taken as no richer than at 1000 K and 1 bar, and all else is at 0 K. ", "The size correction reaches 2.0 eV in the first supercell, so the energy at a charge of −3 is less sure.", "The chemical potentials rest on energies at 0 K in r²SCAN+rVV10, by our DFT code, of the elements, the host and any competing phases, each relaxed within its symmetry and searched for lower magnetic states in small cells. Those phases were picked from lists of known and predicted crystals by earlier calculations and learned potentials' estimates, so one may have been missed. Unmeasured cells that seem to be only the host with a little of the guest weren't counted."], "on HSE06": ["Our DFT code then relaxed the perfect cell and five of the defect's structures in HSE06, on the same lattice but without dispersion forces. The perfect cell's atoms moved by up to 0.02 Å, which gained 0.12 eV, and the defect's structures were given the same moves beforehand. The valence-band top and the gap of 1.30 eV are HSE06's by our DFT code for the crystal's own cell, whose atoms were relaxed likewise, but on a k-mesh and with its symmetry kept. That narrowed the gap by 0.13 eV.", "At each structure's end our DFT code searched for a lower electronic state, with the net spin free. The atoms were held in that search, so it can miss a state that is lower only once they have moved. For the states that count it found none more than 0.03 eV lower.", "With r²SCAN+rVV10, VASP also relaxed the states that are stable or nearly so in a larger supercell, of 96 atoms whose images lie 12.7 Å apart, and corrected them likewise. That changed their energies by +0.04 eV at +1, +0.02 eV at 0, +0.04 eV at −1 and −0.01 eV at −2. In that cell they and the perfect crystal were last relaxed with four k-points in place of one, which by itself changed their energies by up to 0.06 eV. HSE06 wasn't run in that cell, and its energies at those charges are given the same changes. Any other charge takes the change of the nearest one that was repeated.", "As the Fermi level rises through the gap, the defect's charge goes from +1 to 0, then −1. (+1/0) lies 0.15 eV above the valence-band top and 1.15 eV below the conduction-band bottom. (0/−1) lies 0.54 eV above the valence-band top and 0.75 eV below the conduction-band bottom.", "Counting from the valence-band top, the study from r²SCAN+rVV10's energies, in HSE06's gap of 1.43 eV on r²SCAN's structure, has (+1/0) at 0.31 eV; (0/−1) at 0.76 eV.", "At a charge of +1, it has 3 Mo at 2.07 Å, where S had 3 Mo at 2.39 Å, and lies 0.5 Å off the site. At a charge of 0, with one unpaired electron and 72% of the atoms' spin on two Mo, it has 3 Mo at 2.03 to 2.09 Å, where S had 3 Mo at 2.39 Å, and lies 0.6 Å off the site. At a charge of −1, with two unpaired electrons and 74% of the atoms' spin on three Mo, it has 3 Mo at 2.02 to 2.05 Å, where S had 3 Mo at 2.39 Å, and lies 0.7 Å off the site.", "The defect's own relaxation in HSE06 gained 0.00 eV at +1, 0.02 eV at 0, 0.00 eV at −1, 0.01 eV at −2 and 0.02 eV at −3.", "At a charge of 0 the defect can capture an electron from the conduction-band bottom, which frees 0.75 eV. The atoms then move, by 1.1 amu^½ Å in mass-weighted distance, and give 0.09 eV to phonons, so the emission peaks at 0.67 eV. By the forces that set off that motion, the phonons' mean energy is 44 meV, and so the Huang–Rhys factor is 2.0. That makes the band 0.15 eV wide at half its height in the cold, and 0.18 eV at 300 K. The two states' parabolas cross 1.3 eV up, which is the classical barrier to capture without light. Any error in HSE06's gap passes into these energies. Stiff modes rule the phonons' mean energy, so the Huang–Rhys factor is a lower bound. This hybrid's light, as it's calculated here, wasn't checked against measurement."], "on DD-RSH-CAM": ["Our DFT code then relaxed the perfect cell and five of the defect's structures in DD-RSH-CAM, on the same lattice but without dispersion forces. The perfect cell's atoms moved by up to 0.02 Å, which gained 0.13 eV, and the defect's structures were given the same moves beforehand. The valence-band top and the gap of 1.32 eV are DD-RSH-CAM's by our DFT code for the crystal's own cell, whose atoms were relaxed likewise, but on a k-mesh and with its symmetry kept. That narrowed the gap by 0.13 eV. DD-RSH-CAM's share of exact exchange falls from 100% at short range to 8% at long range, which is the inverse of the crystal's electronic permittivity, and is half way between at 0.3 Å. Where a band edge is made of d levels whose shell isn't full, DD-RSH-CAM's gap can be far too wide: by 1 to 3 eV in the monoxides from MnO to NiO (Liu et al., 2020, J. Phys.: Condens. Matter 32, 015502). In our tests it is 0.7 eV too wide in TiO₂, whose shell is empty, and in LiCoO₂, whose cobalt has no moment, it is 6.5 eV where HSE06 gives 4.2.", "At each structure's end our DFT code searched for a lower electronic state, with the net spin free. The atoms were held in that search, so it can miss a state that is lower only once they have moved. For the states that count it found none more than 0.03 eV lower.", "With r²SCAN+rVV10, VASP also relaxed the states that are stable or nearly so in a larger supercell, of 96 atoms whose images lie 12.7 Å apart, and corrected them likewise. That changed their energies by +0.04 eV at +1, +0.02 eV at 0, +0.04 eV at −1 and −0.01 eV at −2. In that cell they and the perfect crystal were last relaxed with four k-points in place of one, which by itself changed their energies by up to 0.06 eV. DD-RSH-CAM wasn't run in that cell, and its energies at those charges are given the same changes. Any other charge takes the change of the nearest one that was repeated.", "As the Fermi level rises through the gap, the defect's charge goes from +1 to 0, then −1. (+1/0) lies 0.15 eV above the valence-band top and 1.17 eV below the conduction-band bottom. (0/−1) lies 0.54 eV above the valence-band top and 0.79 eV below the conduction-band bottom.", "Counting from the valence-band top, the study from r²SCAN+rVV10's energies, in HSE06's gap of 1.4 eV, has (+1/0) at 0.31 eV; (0/−1) at 0.76 eV. That puts (+1/0) 1.11 eV and (0/−1) 0.66 eV below HSE06's conduction-band bottom.", "At a charge of +1, it has 3 Mo at 2.06 Å, where S had 3 Mo at 2.39 Å, and lies 0.6 Å off the site. At a charge of 0, with one unpaired electron and 70% of the atoms' spin on two Mo, it has 3 Mo at 2.03 to 2.09 Å, where S had 3 Mo at 2.39 Å, and lies 0.6 Å off the site. At a charge of −1, with two unpaired electrons and 73% of the atoms' spin on three Mo, it has 3 Mo at 2.02 to 2.05 Å, where S had 3 Mo at 2.39 Å, and lies 0.7 Å off the site.", "The defect's own relaxation in DD-RSH-CAM gained 0.00 eV at +1, 0.02 eV at 0, 0.00 eV at −1, 0.01 eV at −2 and 0.02 eV at −3.", "At a charge of 0 the defect can capture an electron from the conduction-band bottom, which frees 0.79 eV. The atoms then move, by 1.1 amu^½ Å in mass-weighted distance, and give 0.09 eV to phonons, so the emission peaks at 0.70 eV. By the forces that set off that motion, the phonons' mean energy is 42 meV, and so the Huang–Rhys factor is 2.1. That makes the band 0.14 eV wide at half its height in the cold, and 0.17 eV at 300 K. The two states' parabolas cross 1.4 eV up, which is the classical barrier to capture without light. Any error in DD-RSH-CAM's gap passes into these energies. Stiff modes rule the phonons' mean energy, so the Huang–Rhys factor is a lower bound. This hybrid's light, as it's calculated here, wasn't checked against measurement."]}, "run_times": ["HSE06 single point, with a search for lower states, in our DFT code, 2 runs (48 atoms): 242 to 263 s each on 8 vCPUs (AMD EPYC).", "HSE06 relaxation, with a search for lower states, in our DFT code, 6 runs (48 atoms): 537 to 1,834 s each on 8 vCPUs (AMD EPYC, Intel Xeon).", "HSE06 band edges of the host in our DFT code, 2 runs (3 atoms): 21 to 26 s each on 16 vCPUs (Intel Xeon).", "HSE06 relaxation of the host's own cell in our DFT code (3 atoms): 12 s on 8 vCPUs (AMD EPYC).", "DD-RSH-CAM single point, with a search for lower states, in our DFT code, 2 runs (48 atoms): 337 to 742 s each on 8 vCPUs (AMD EPYC, Intel Xeon).", "DD-RSH-CAM relaxation, with a search for lower states, in our DFT code, 6 runs (48 atoms): 166 to 2,327 s each on 8 vCPUs (AMD EPYC, Intel Xeon).", "DD-RSH-CAM band edges of the host in our DFT code, 2 runs (3 atoms): 18 to 34 s each on 16 vCPUs (AMD EPYC, Intel Xeon).", "DD-RSH-CAM relaxation of the host's own cell in our DFT code (3 atoms): 15 s on 8 vCPUs (Intel Xeon).", "HSE06 single point of a reference in our DFT code, 2 runs (2 to 32 atoms): 5 to 83 s each on 8 vCPUs (AMD EPYC).", "r²SCAN+rVV10 single point, with a search for lower states, in our DFT code, 4 runs (48 atoms): 51 to 184 s each on 8 vCPUs (AMD EPYC, Intel Xeon).", "r²SCAN+rVV10 single point of a reference in our DFT code, 2 runs (2 to 32 atoms): 4 to 7 s each on 8 vCPUs (AMD EPYC).", "G₀W₀ of the host in our DFT code (3 atoms): 39 s on 16 vCPUs (Intel Xeon).", "G₀W₀ of a doped supercell in our DFT code (48 atoms): 48 s on 16 vCPUs (Intel Xeon)."]}